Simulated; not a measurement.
{"formula": "CsK3ZnBi2", "space_group": "P6_3/mmc", "property": "electric field gradients and quadrupole couplings", "method": {"name": "r²SCAN+rVV10", "program": "dft", "known_error": "In our tests on 74 crystals, 83 quadrupole couplings of various elements lay typically 10% from the measured ones, and within 25% four times in five, though small ones can be far off."}, "notes": ["The gradients are for atoms at rest. Vzz is the tensor's principal value of largest size. A coupling is the size of eQVzz/h, for the isotope's tabulated quadrupole moment Q (Stone, IAEA, INDC(NDS)-0833, 2021, and for Bi arXiv:2503.19488). A site's number counts its element's sites in the structure's order. The gradients are calculated with harder PAW data than usual, which can change the gradients at elements other than Bi by about a tenth.", "Spin–orbit coupling is left out, which can move the gradients at and beside Bi. In our tests it moved some heavy elements' by next to nothing, and Bi's in Bi₂Se₃ by over half.", "The remaining notes are on the crystal's structure and ground state.", "The ground state's two gaps alone don't show whether spin–orbit coupling has inverted the bands.", "Without spin–orbit coupling, the gap in r²SCAN+rVV10 of a compound of Pb, Bi or Po can be far wider than the real one, as it is in PbTe and Bi₂Te₃.", "With spin–orbit coupling a gap in r²SCAN+rVV10 is usually too narrow, unless the bands are inverted, so it needn't be nearer the real one than the gap without."], "structure": {"cell": {"a": 6.214, "c": 17.631}, "sites": [["Cs", "2b", 0, 0, 0.25], ["K", "2a", 0, 0, 0], ["K", "4f", "1/3", "2/3", 0.5978], ["Zn", "2c", "1/3", "2/3", 0.25], ["Bi", "4f", "1/3", "2/3", 0.105]], "relaxed_in": "r²SCAN+rVV10", "starting_structure": "a calculated one, made by putting other elements into a structure from the Materials Project or the Crystallography Open Database and relaxing it with the learned potential PET-OMat"}, "values": {"sites": {"Cs": {"Vzz_1e21_V_per_m2": 0.62, "asymmetry": 0.0, "isotope": "133Cs", "quadrupole_coupling_size_MHz": 0.051, "highest_NQR_line_MHz": 0.011}, "K1": {"Vzz_1e21_V_per_m2": 0.72, "asymmetry": 0.0, "isotope": "39K", "quadrupole_coupling_size_MHz": 1.06, "highest_NQR_line_MHz": 0.528}, "K2": {"Vzz_1e21_V_per_m2": 1.9, "asymmetry": 0.0, "isotope": "39K", "quadrupole_coupling_size_MHz": 2.76, "highest_NQR_line_MHz": 1.38}, "Zn": {"Vzz_1e21_V_per_m2": -14.4, "asymmetry": 0.0, "isotope": "67Zn", "quadrupole_coupling_size_MHz": 42.6, "highest_NQR_line_MHz": 12.8}, "Bi": {"Vzz_1e21_V_per_m2": 28.7, "asymmetry": 0.0, "Vzz_axis": "along c (towards a neighbouring Zn)", "isotope": "209Bi", "quadrupole_coupling_size_MHz": 293, "highest_NQR_line_MHz": 48.8}}}, "ground_state": {"method": "r²SCAN+rVV10", "program": "dft", "energy_above_hull_meV_per_atom": 0, "magnetic_order": "none"}, "notes_on_the_results": {"notes": ["By Löwdin's projections, Bi's p orbital along the axis of Vzz holds 1.36 electrons, and the two across it 1.57 each on average. These counts move charge from anions to cations, so they compare only between sites with like neighbours, and to about 0.03 electron. In our tests such counts followed large changes of a gradient, but not always those of about 10%."]}, "run_times": {"this_property": ["r²SCAN+rVV10 single point with electric field gradients (14 atoms, 108 k-points, 800 eV cutoff): 3.5 min on 4 vCPUs (Intel Xeon).", "r²SCAN+rVV10 single point (14 atoms, 108 k-points): 76 s on 4 vCPUs (Intel Xeon).", "Together these used 19 vCPU-minutes."]}}